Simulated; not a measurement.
{"formula": "Pu2SbTe", "space_group": "P4/mmm", "property": "electric field gradients and quadrupole couplings", "method": {"name": "r²SCAN+rVV10", "program": "dft", "known_error": "In our tests on 74 crystals, none a known magnet or with a U, 83 quadrupole couplings lay typically 10% from the measured ones, but small ones can be far off, and in four salts with nearly degenerate d orbitals Fe's Mössbauer splittings were mostly 1.6 to 3 times too large."}, "notes": ["The gradients are for atoms at rest. Vzz is the tensor's principal value of largest size. A coupling is the size of eQVzz/h, for the isotope's tabulated quadrupole moment Q (Stone, IAEA, INDC(NDS)-0833, 2021). A site's number counts its element's sites in the structure's order.", "Spin–orbit coupling is left out, which can move the gradients at and beside Pu, Sb and Te. In our tests it moved some heavy elements' by next to nothing, and Bi's in Bi₂Se₃ by over half.", "The gradients are those of the magnetic state, whose order, uneven filling of the orbitals or slight distortion can give a site a gradient or an asymmetry that the structure's symmetry forbids. Where it makes a site's atoms differ, the largest is given. An NQR line leaves out the hyperfine field of that order, which would split it.", "The remaining notes are on the crystal's structure and ground state.", "A partly filled 5f shell has several states in r²SCAN, and a calculation can end in one that is up to 0.1 eV per atom above the lowest, with another gap and another ranking of the magnetic orders. In our tests, r²SCAN's volumes for metals with moments on plutonium ran from 6% too small to 10% too large.", "The ground state's moments on plutonium are the spins alone, without the orbital moments that spin–orbit coupling brings. The real moments on plutonium, and their order, may be quite different, and in many such metals they vanish.", "DFT can miss strong correlation in the 5f bands of plutonium, so the real states at the Fermi level may be quite different.", "r²SCAN+rVV10 can give a metal moments that are too large, or that the real one lacks, and can choose the wrong order."], "caution": "Some of these results are doubtful; see the notes after them.", "values": {"sites": {"Pu1": {"Vzz_1e21_V_per_m2": null}, "Pu2": {"Vzz_1e21_V_per_m2": null}, "Sb": {"Vzz_1e21_V_per_m2": 1.21, "asymmetry": 0.0, "Vzz_axis": "along c (towards a neighbouring Pu)", "isotope": "121Sb", "quadrupole_coupling_size_MHz": 15.9, "highest_NQR_line_MHz": 4.78}, "Te": {"Vzz_1e21_V_per_m2": -1.55, "asymmetry": 0.0}}}, "structure": {"cell": {"a": 4.462, "c": 6.301}, "sites": [["Pu", "1a", 0, 0, 0], ["Pu", "1d", 0.5, 0.5, 0.5], ["Sb", "1b", 0, 0, 0.5], ["Te", "1c", 0.5, 0.5, 0]], "relaxed_in": "r²SCAN+rVV10", "starting_structure": "a guess, made by putting other elements into another crystal's structure, and relaxing or resizing it with learned potentials"}, "ground_state": {"method": "r²SCAN+rVV10", "program": "dft", "energy_above_hull_meV_per_atom": 0, "magnetic_order": "ferromagnetic"}, "notes_on_the_results": {"notes": ["In 10²¹ V/m², Vzz comes out as −14.7 (asymmetry 0.00) at Pu1 and +22.8 (asymmetry 0.00) at Pu2. That isn't given as a value, since the f shell may be partly filled, and this calculation can't be relied on for which of its orbitals are filled.", "By Löwdin's projections, Sb's p orbital along the axis of Vzz holds 1.20 electrons, and the two across it 1.20 each on average. These counts move charge from anions to cations, so they compare only between sites with like neighbours, and to about 0.03 electron. In our tests an imbalance of under 0.2 electron followed the gradient poorly.", "At Te, a coarser mesh of k-points may change the gradient by up to a quarter, or by 0.04 × 10²¹ V/m² where it is small.", "The remaining notes are on the crystal's structure and ground state.", "Spin–orbit coupling takes the ground state's density of states at the Fermi level from 1.46 to 2.35 per eV per atom. So large a change may come from a sharp peak, and is then unreliable."]}, "run_times": {"this_property": ["r²SCAN+rVV10 single point with electric field gradients, 2 runs (4 atoms, spin-polarised): 90 s (2,916 k-points) and 4.2 min (7,776 k-points) on 16 vCPUs (Intel Xeon).", "r²SCAN+rVV10 single point (4 atoms, 1,694 k-points, spin-polarised): 41 s on 16 vCPUs (AMD EPYC).", "Together these used 1.7 vCPU-hours."]}}